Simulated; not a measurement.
{"formula": "Ca2Rh2Sb", "space_group": "C2/c", "property": "Mössbauer parameters", "of": {"nucleus": "121Sb"}, "method": {"name": "r²SCAN", "program": "dft", "known_error": "In our tests its isomer shifts missed 16 measured ones by 0.5 mm/s on average, and its quadrupole couplings missed 83 measured ones of various elements, three of them Sb's, by 10% in the median."}, "notes": ["The parameters are for atoms at rest. Velocities are for the γ ray of 37.13 keV. The coupling is eQVzz, for the ground level's tabulated quadrupole moment Q of −543 mb (Stone, IAEA, INDC(NDS)-0833, 2021).", "The isomer shift is against InSb, from the density at the nucleus by a straight line that is fitted to the measured shifts of 16 sites. In our tests that line put InSb itself at +0.47 mm/s, and not at zero. How well it ranks similar crystals hasn't been tested.", "Spin–orbit coupling is left out, which can move the gradients at and beside Sb. In our tests it moved some heavy elements' by next to nothing, and Bi's in Bi₂Se₃ by over half."], "structure": {"cell": {"a": 9.945, "b": 5.697, "c": 7.935, "beta": 102.92}, "sites": [["Ca", "8f", 0.1478, 0.1426, 0.148], ["Rh", "8f", 0.1341, 0.3611, 0.5007], ["Sb", "4e", 0, 0.6284, 0.25]], "relaxed_in": "r²SCAN", "starting_structure": "a calculated one from the Open Quantum Materials Database"}, "values": {"sites": {"Sb": {"isomer_shift_mm_per_s": 1.72, "quadrupole_coupling_mm_per_s": 2.95, "Vzz_1e21_V_per_m2": -6.72, "asymmetry": 0.55, "Vzz_axis": "at 21° to its shortest bond (to Rh)"}}}, "ground_state": {"method": "r²SCAN", "program": "dft", "energy_above_hull_meV_per_atom": 48, "magnetic_order": "none"}, "notes_on_the_results": {"notes": ["By Löwdin's projections, Sb's valence shell holds 1.53 s and 3.57 p electrons, of which the p orbital along the axis of Vzz holds 1.16 electrons, and the two across it 1.20 each on average. These counts move charge from anions to cations, so they compare only between sites with like neighbours, and to about 0.03 electron. In our tests an imbalance of under 0.2 electron followed the gradient poorly. In a few test crystals an s electron was worth about −19 mm/s of shift, and a p electron +1."]}, "run_times": {"this_property": ["r²SCAN single point with electric field gradients, 2 runs (10 atoms): 20 s (847 k-points) and 38 s (1,920 k-points) on 16 vCPUs (AMD EPYC).", "r²SCAN single point (10 atoms, 400 k-points): 18 s on 16 vCPUs (AMD EPYC).", "Together these used 20 vCPU-minutes."]}}